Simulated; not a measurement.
{"formula": "BaMnSe2", "space_group": "P2_1/c", "property": "phonon spectrum", "method": {"name": "harmonic phonons by finite displacements in r²SCAN+rVV10", "program": "The DFT code for the forces and phonopy 4.13 for the interpolation, with our own scripts for the force constants and sums", "known_error": "In our tests of r²SCAN on magnetic insulators, mostly with a U, the highest optical frequency at Γ, without any longitudinal shift, was typically 1% from the measured one and at worst 35% (17 crystals), and the entropy, which lacks the spins' part, up to 22% too low (4)."}, "notes": ["The force constants are from frozen waves at 8 distinct wavevectors, on a superlattice that is at least 15 Å across.", "The LO–TO splitting is from Born charges and ε∞ found by perturbation theory with PBEsol+U, on the crystal as relaxed in PBEsol+U, with a U of 3.9 eV on Mn, so the longitudinal modes and the highest frequency are less sure than the rest.", "The optical frequencies at Γ are without the shift of the longitudinal modes.", "The sums over the modes are given whether or not the crystal survives to each temperature, and leave out anharmonicity, thermal expansion and the spins' part.", "An instability between the calculated wavevectors could be missed, as could a weak one to a uniform strain.", "The Debye temperature is that of a Debye spectrum with the same mean frequency, and can lie far from the usual one, which rests on the sound waves.", "The dispersion's lines are in the reciprocal axes of the conventional cell, and run from Γ up to the wave that doubles the primitive cell. A point with * is interpolated, which is least sure for the lowest branches, and can make a real mode imaginary. At ζ = 0 the longitudinal modes have their shift for that direction.", "Wavevectors q are in the reciprocal axes of the conventional cell.", "The remaining notes are on the crystal's structure and ground state.", "Without a U, the gap in r²SCAN+rVV10 of a compound with moments on an open d shell can be several times too narrow.", "r²SCAN+rVV10 can choose the wrong magnetic order, or give one to a crystal that really has none."], "values": {"has_imaginary_modes": false, "highest_frequency_cm-1": 268, "optical_frequencies_at_gamma_cm-1": [53, 54, 57, 64, 66, 66, 68, 71, 75, 82, 82, 83, 91, 92, 94, 98, 100, 100, 101, 103, 109, 111, 111, 118, 120, 125, 127, 135, 136, 137, 142, 174, 179, 180, 181, 182, 192, 198, 200, 209, 218, 230, 240, 241, 242], "highest_longitudinal_frequency_at_gamma_cm-1": 268, "frequencies_at_zone_boundary_cm-1": {"q = (1/2, 0, 0)": [33, 42, 46, 51, 52, 56, 65, 66, 70, 71, 73, 74, 80, 80, 82, 84, 85, 86, 91, 93, 94, 104, 107, 112, 112, 114, 117, 122, 128, 130, 137, 139, 143, 144, 174, 175, 182, 182, 187, 194, 199, 206, 216, 216, 230, 239, 244, 244], "q = (0, 1/2, 1/2)": [34, 34, 51, 51, 55, 55, 64, 64, 74, 74, 82, 82, 86, 86, 88, 88, 92, 92, 94, 94, 105, 105, 108, 108, 112, 112, 115, 115, 129, 129, 131, 131, 147, 147, 151, 151, 191, 191, 192, 192, 206, 206, 210, 210, 243, 243, 244, 244], "q = (0, 1/2, 0)": [38, 38, 42, 42, 58, 58, 64, 64, 68, 68, 71, 71, 87, 87, 88, 88, 91, 91, 96, 96, 98, 98, 106, 106, 114, 114, 119, 119, 127, 127, 139, 139, 149, 149, 157, 157, 181, 181, 183, 183, 205, 205, 215, 215, 238, 238, 258, 258], "q = (0, 0, 1/2)": [40, 40, 42, 42, 53, 53, 63, 63, 69, 69, 76, 76, 81, 81, 87, 87, 91, 91, 98, 98, 105, 105, 109, 109, 112, 112, 120, 120, 123, 123, 136, 136, 138, 138, 173, 173, 192, 192, 197, 197, 200, 200, 215, 215, 234, 234, 240, 240], "q = (1/2, 1/2, 1/2)": [40, 40, 50, 50, 54, 54, 61, 61, 71, 71, 78, 78, 87, 87, 87, 87, 95, 95, 99, 99, 107, 107, 109, 109, 112, 112, 120, 120, 128, 128, 128, 128, 146, 146, 148, 148, 189, 189, 197, 197, 206, 206, 211, 211, 240, 240, 241, 241], "q = (1/2, 0, 1/2)": [42, 42, 48, 48, 56, 56, 61, 61, 69, 69, 70, 70, 85, 85, 86, 86, 94, 94, 97, 97, 102, 102, 109, 109, 116, 116, 120, 120, 123, 123, 134, 134, 137, 137, 176, 176, 186, 186, 198, 198, 202, 202, 214, 214, 232, 232, 240, 240], "q = (1/2, 1/2, 0)": [43, 43, 44, 44, 58, 58, 62, 62, 72, 72, 77, 77, 82, 82, 90, 90, 91, 91, 94, 94, 101, 101, 106, 106, 117, 117, 120, 120, 126, 126, 132, 132, 146, 146, 158, 158, 181, 181, 184, 184, 210, 210, 218, 218, 238, 238, 249, 249]}, "dispersion_cm-1": {"(ζ, 0, 0)": {"ζ = 0": [0, 0, 0, 53, 54, 57, 64, 66, 66, 68, 71, 75, 82, 82, 83, 91, 92, 95, 98, 99, 100, 101, 104, 109, 111, 118, 120, 125, 127, 129, 135, 136, 140, 142, 176, 179, 181, 182, 185, 192, 200, 208, 209, 218, 230, 240, 242, 251], "ζ = 1/4*": [20, 25, 38, 52, 55, 57, 61, 63, 65, 70, 71, 77, 80, 83, 84, 86, 87, 91, 92, 97, 102, 105, 108, 109, 111, 115, 116, 123, 128, 130, 136, 138, 142, 143, 175, 176, 182, 184, 185, 193, 199, 207, 213, 217, 230, 239, 242, 248], "ζ = 1/2": [33, 42, 46, 51, 52, 56, 65, 66, 70, 71, 73, 74, 80, 80, 82, 84, 85, 86, 91, 93, 94, 104, 107, 112, 112, 114, 117, 122, 128, 130, 137, 139, 143, 144, 174, 175, 182, 182, 187, 194, 199, 206, 216, 216, 230, 239, 244, 244]}, "(0, ζ, 0)": {"ζ = 0": [0, 0, 0, 53, 54, 57, 64, 66, 66, 68, 71, 75, 82, 82, 83, 91, 92, 95, 98, 100, 100, 101, 103, 109, 111, 112, 118, 120, 125, 135, 135, 136, 137, 153, 174, 179, 180, 182, 182, 192, 198, 200, 209, 219, 230, 241, 242, 268], "ζ = 1/4*": [20, 22, 40, 50, 55, 55, 61, 64, 64, 69, 73, 77, 80, 83, 86, 89, 89, 94, 95, 98, 99, 103, 106, 108, 112, 114, 117, 122, 125, 131, 134, 137, 142, 152, 163, 172, 181, 182, 182, 186, 199, 208, 210, 218, 232, 241, 247, 266], "ζ = 1/2": [38, 38, 42, 42, 58, 58, 64, 64, 68, 68, 71, 71, 87, 87, 88, 88, 91, 91, 96, 96, 98, 98, 106, 106, 114, 114, 119, 119, 127, 127, 139, 139, 149, 149, 157, 157, 181, 181, 183, 183, 205, 205, 215, 215, 238, 238, 258, 258]}, "(0, 0, ζ)": {"ζ = 0": [0, 0, 0, 53, 54, 57, 64, 66, 66, 69, 71, 75, 82, 82, 90, 91, 93, 95, 98, 99, 100, 101, 106, 109, 111, 114, 118, 120, 125, 127, 135, 136, 137, 142, 174, 179, 181, 182, 192, 198, 200, 209, 214, 218, 230, 240, 242, 243], "ζ = 1/4*": [21, 22, 33, 52, 56, 56, 61, 64, 65, 74, 74, 79, 79, 82, 84, 89, 91, 94, 95, 97, 101, 107, 107, 111, 112, 115, 118, 121, 123, 126, 135, 136, 137, 139, 173, 176, 186, 187, 195, 197, 199, 206, 214, 217, 230, 240, 240, 241], "ζ = 1/2": [40, 40, 42, 42, 53, 53, 63, 63, 69, 69, 76, 76, 81, 81, 87, 87, 91, 91, 98, 98, 105, 105, 109, 109, 112, 112, 120, 120, 123, 123, 136, 136, 138, 138, 173, 173, 192, 192, 197, 197, 200, 200, 215, 215, 234, 234, 240, 240]}}, "density_of_states": {"bin_width_cm-1": 20, "percent_of_modes": [0, 3, 10, 13, 17, 14, 11, 4, 3, 9, 8, 3, 5, 0]}, "mean_frequency_cm-1": 125, "mean_frequency_by_element_cm-1": {"Ba": 87, "Mn": 160, "Se": 126}, "debye_temperature_of_the_mean_frequency_K": 239, "widest_gap_cm-1": 10, "branch_groups": [{"branches": 44, "range_cm-1": [0, 219], "kinetic_energy_percent": {"Se": 51, "Ba": 27, "Mn": 22}}, {"branches": 4, "range_cm-1": [229, 268], "kinetic_energy_percent": {"Mn": 56, "Se": 43}}], "zero_point_energy_meV_per_atom": 23.2, "vibrational_free_energy_meV_per_atom": {"50 K": 22, "100 K": 16, "200 K": -10, "298 K": -47, "600 K": -206, "1000 K": -476}, "vibrational_entropy_J_per_K_mol_atoms": {"50 K": 6.5, "100 K": 17.0, "200 K": 31.8, "298 K": 41.2, "600 K": 58.3, "1000 K": 71.0}, "isochoric_heat_capacity_J_per_K_mol_atoms": {"50 K": 11.1, "100 K": 18.9, "200 K": 23.1, "298 K": 24.1, "600 K": 24.7, "1000 K": 24.9}, "isochoric_specific_heat_at_298_K_J_per_g_K": 0.275, "mean_on_site_force_constant_N_per_m": {"Ba": 69, "Mn": 97, "Se": 89}, "rms_displacement_along_one_axis_at_298_K_Å": {"Ba": 0.111, "Mn": 0.115, "Se": 0.115}, "rms_displacement_along_one_axis_at_0_K_Å": {"Ba": 0.041, "Mn": 0.05, "Se": 0.047}, "rms_displacement_by_axis_at_298_K_Å": {"Ba": {"a": 0.11, "b": 0.102, "c": 0.121}, "Mn": {"a": 0.109, "b": 0.103, "c": 0.131}, "Se": {"a": 0.113, "b": 0.106, "c": 0.127}}}, "structure": {"cell": {"a": 7.527, "b": 8.22, "c": 7.559, "beta": 98.24}, "sites": [["Ba", "4e", 0.1866, 0.0783, 0.3025], ["Mn", "4e", 0.338, 0.674, 0.2777], ["Se", "4e", 0.125, 0.7287, 0.5037], ["Se", "4e", 0.4177, 0.1122, 0.7152]], "relaxed_in": "r²SCAN+rVV10", "starting_structure": "a calculated one from the Alexandria database"}, "ground_state": {"method": "r²SCAN+rVV10", "program": "dft", "energy_above_hull_meV_per_atom": 41, "magnetic_order": "antiferromagnetic"}, "notes_on_the_results": {"notes": ["The zone's boundary is listed only where a wave doubles the cell. The softest mode there has 47% of its kinetic energy on Ba, 33% on Se and 20% on Mn, and moves the atoms mostly along c.", "The forces are those of its calculated antiferromagnetic order at 0 K."]}, "run_times": {"this_property": ["r²SCAN+rVV10 single point, 109 runs (spin-polarised): from 32 s (16 atoms, 4×4×4 k-mesh) to 2.0 min (32 atoms, 32 k-points) on 16 vCPUs (AMD EPYC), summing to 2.2 h.", "PBEsol+U single point (16 atoms, 3×3×3 k-mesh, spin-polarised): 19 s on 4 vCPUs (AMD EPYC).", "PBEsol+U single point (16 atoms, 90 k-points, spin-polarised): 22 s on 16 vCPUs (AMD EPYC).", "PBEsol+U relaxation (16 atoms, 3×3×3 k-mesh, spin-polarised, 5 steps): 15 s on 16 vCPUs (AMD EPYC).", "PBEsol+U single point with band energies, 4 runs (16 atoms, 90 k-points, spin-polarised): from 22 s (bands at 8 k-points) to 49 s (bands at 112 k-points) on 16 vCPUs (AMD EPYC), summing to 2.0 min.", "PBEsol+U DFPT permittivity and Born charges with their ground state (16 atoms, 36 k-points, further k-points of its own for the field's response, spin-polarised): 2.7 min on 16 vCPUs (AMD EPYC).", "phonopy, phonon spectrum and thermal properties from given force constants (16 atoms): 3 s on 4 vCPUs (AMD EPYC).", "phonopy, phonon density of states from given force constants (16 atoms): 2 s on 4 vCPUs (AMD EPYC).", "phonopy, phonon dispersion from given force constants (16 atoms): 2 s on 4 vCPUs (AMD EPYC).", "Together these used 37 vCPU-hours."]}}